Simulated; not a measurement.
{"formula": "Sm2Mo2O7", "space_group": "I4_1/a", "property": "orbital make-up of the electronic states", "method": {"name": "r²SCAN+U (U = 2.7 eV on Mo), with Löwdin's projections of the states", "program": "our DFT code", "known_error": "In our tests on eleven compounds of Cr to Ni, VASP's U, which acts on other orbitals than our DFT code's, gave the d states 1 to 9 points more of the valence edge, in one made the lowest empty state another band's, and moved the d states' centre up by up to 0.4 eV and the anion's p down by up to 0.6 in the five where those were compared, while another choice of orbitals often changes a share by 10 to 60% of itself."}, "notes": ["Our DFT code projects the states on free atoms' orbitals, made orthogonal by Löwdin's method, and our own script averages over energy, so counts and shares are approximate.", "A shell's centre is the mean energy of the middle 80% of its filled states, over all its element's atoms, and its marks are the means around their 10% and 90% points. Its count includes its share of the bonds, so a formally empty shell has one too.", "What a shell has below the lowest energy that is counted, as in the 2s bands of N, O and F, is left out, so its count can be short.", "Energies are from the valence-band top, and states are counted down to −12 eV. A shell may have gaps between its marks, so its centre is a mean and needn't be a level. Weight in a distant band can pull a mark far out, and the centre too.", "The U lowers the filled states of the shell that it acts on and raises the empty ones, so these figures depend on its size.", "The shares of the highest filled and the lowest empty state are means over any states that are degenerate with them. Those within 0.3 eV can differ, since a flatter band nearby can outweigh that state.", "The rest of the states lies in shells that aren't named, such as most elements' outer s, or in no orbital, as between the atoms. Most metals' empty p shells aren't projected on, so their neighbours' counts and shares take in part of that weight.", "The d shell of Sm is wide enough to take in part of the neighbours' states, so its weight in the filled states can be too high.", "The remaining notes are on the crystal's structure and ground state.", "Sm is calculated as trivalent, with its 4f electrons held in the core, so their moment and levels are left out. Its PAW file is pslibrary's, regenerated with an added f projector that was set by agreement with VASP.", "Sm's empty 4f level may really lie below the conduction band, and narrow the gap.", "The gap in r²SCAN+U may be too narrow, but a U on Mo or W can also open a gap in a crystal that is really a metal.", "r²SCAN+U can choose the wrong magnetic order, or give one to a crystal that really has none.", "With a U, an order of the d orbitals can distort a crystal far more than it really does."], "caution": "The crystal's structure or ground state is in some doubt; see the notes after the results.", "structure": {"origin_choice": 2, "cell": {"a": 7.381, "c": 10.414}, "sites": [["Sm", "8c", 0, 0, 0], ["Mo", "8d", 0, 0, 0.5], ["O", "4a", 0, 0.25, 0.125], ["O", "8e", 0, 0.25, 0.4164], ["O", "16f", 0.2081, 0.0383, 0.6322]], "relaxed_in": "r²SCAN+U (U = 2.7 eV on Mo)", "starting_structure": "a calculated one from the Materials Project"}, "values": {"filled_shells": {"Sm 5d": {"electrons_per_atom": 1.2, "centre_eV": -4.5, "lower_mark_eV": -6.0, "upper_mark_eV": -2.7}, "Mo 4d": {"electrons_per_atom": 3.7, "centre_eV": -3.93, "lower_mark_eV": -6.5, "upper_mark_eV": -0.6}, "O 2p": {"electrons_per_atom": 4.9, "centre_eV": -3.99, "lower_mark_eV": -6.0, "upper_mark_eV": -2.3}}, "shares_within_0.3_eV_of_the_valence_band_top_percent": {"Mo 4d": 55, "O 2p": 40, "Sm 5d": 2, "the rest": 3}, "shares_within_0.3_eV_of_the_conduction_band_bottom_percent": {"Mo 4d": 76, "O 2p": 20, "Sm 5d": 2, "the rest": 2}, "shares_of_the_highest_filled_state_percent": {"Mo 4d": 51, "O 2p": 43, "Sm 5d": 2, "the rest": 3}, "shares_of_the_lowest_empty_state_percent": {"Mo 4d": 80, "O 2p": 16, "Sm 5d": 3, "the rest": 1}, "other_spins_edge_below_the_valence_band_top_eV": 2.06, "other_spins_edge_above_the_conduction_band_bottom_eV": 1.31, "top_and_bottom_have_opposite_spins": false}, "ground_state": {"method": "r²SCAN+U", "program": "our DFT code", "energy_above_hull_meV_per_atom": 0, "magnetic_order_without_4f_moments": "ferromagnetic"}, "notes_on_the_results": {"notes": ["The remaining notes are on the crystal's structure and ground state.", "The crystal's relaxation began in space group Fd-3m with 22 atoms in the primitive cell, and didn't keep that symmetry.", "The gap depends on the magnetic order: on the k-points of the final runs in r²SCAN+U, an order with opposed spins at +13.8 meV per Mo has a gap about 0.3 eV wider than the given order's.", "The electrons with a U may settle in several states, and this is the lowest that a search found in this cell."]}, "run_times": {"this_property": ["Our DFT code, r²SCAN+U single point with density of states (22 atoms, 6×6×6 k-mesh, 11×11×11 k-mesh for the density of states, spin-polarised): 93 s on 16 vCPUs (AMD EPYC)."]}}